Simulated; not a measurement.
{"material": "amorphous P₀.₉B₀.₁O₂.₄ on Ge", "family": "amorphous insulators on silicon, germanium and other cubic channels", "design": {"channel": "Ge", "host": "P", "guest": "B", "share": 0.1, "nitrogen": 0}, "what": "one periodic stack of amorphous P₀.₉B₀.₁O₂.₄ and Ge(001), with two interfaces", "formula": "B4Ge88O112P36", "method": "A stack is periodic, with two abrupt interfaces on Ge(001), and has no native oxide, interlayer, hydrogen or fixed charge. The insulator has just enough extra anions to take the electrons of the faces' cut bonds. The insulator was melted and quenched between the faces by the learned potential PET-MAD, with every mass set to 25 u, under restraints that keep the channel whole, its back bonds free of anions, the anions apart and the film unpolarised. Then r²SCAN relaxed it for up to about eight steps at one k-point, with the channel's inner planes held, and lined up the two sides by the potentials at their atoms. The insulator's edges are medians over 5 cells of the glass alone, which PET-MAD quenched and r²SCAN relaxed. They are from PBE0 with 1/ε∞ of exact exchange, in one snapshot of PET-MAD's zero-point and 300 K vibrations. The channel's edges are HSE06's at r²SCAN's lattice, with the valence edge raised as spin–orbit coupling raises r²SCAN's. The code is our DFT code, but for the channel's lattice and spin–orbit shift and the glass's ε∞, which are VASP's.", "check_against_measurements": {"summary": "This method failed its check, against internal photoemission from one group on 12 channels and photoemission from seven groups on silicon. Between channels, a change in the insulator's conduction edge over the channel's valence edge was 0.68 eV off (root mean square), where 0.5 was allowed and predicting no change gives 0.70. A change of insulator was 0.69 eV off for electrons, against 0.64, and 0.87 for holes, against 0.92. Without silica, both were about twice as far off as predicting no change. Against internal photoemission, the conduction edges of insulators other than silica lay 0.5 eV too low on silicon, on average, and 0.5 eV too high on germanium. Barriers for holes were 0.7 eV too high on average, and Al₂O₃'s and HfO₂'s on silicon 0.9 to 2.3 eV too high. Nine of the alloy channels weren't compared, SiGe among them. The channel's gap, which the barrier for electrons subtracts, is unchecked, as are the density, the permittivity and the bonds.", "properties": {}}, "caveats": ["The potential feels no long-range field, and it sets where the ions near the interface end up, and so the interface's dipole. Melting eight pairs again in r²SCAN moved their mean barriers by up to 0.7 eV, and the standard errors leave that out.", "A stack has a gap if r²SCAN gives it over 0.3 eV at its one k-point. The others are averaged in, and the mean is unsound if they are the majority.", "By our own rule, a cell is partly crystallised if its cations' strongest Bragg peak is over half a perfect crystal's. Glassy ones have 0.15 to 0.4 of it, and some lie between.", "The hybrid's gaps of these glasses can miss those of real films by about 2 eV either way. Silica's is 9.9 eV against a measured 8.9 (Afanas'ev and Stesmans, 2000)."], "this_stack": {"electron_barrier_ev": 4.296, "hole_barrier_ev": 4.715, "r2scan_gap_at_one_k_point_ev": 0.437}, "mean_of_all_stacks": {"electron_barrier_ev": 4.708, "hole_barrier_ev": 4.3, "percent_with_a_gap": 60.0}, "partly_crystallised": false, "strongest_bragg_peak_of_the_cations": 0.275, "mean_atom_of_the_channel_faces": {"bonds_to_insulator_anions": 2.375, "bonds_to_insulator_cations": 0.062, "bonds_along_the_face": 0.0, "share_with_under_four_bonds": 0.062}, "largest_force_left_ev_angstrom": 0.998, "quench_ps": 13.8, "structure_from_learned_potential": {"lattice_angstrom": [[11.361, 0.0, 0.0], [0.0, 11.361, 0.0], [0.0, 0.0, 38.788]], "sites_fractional": [["Ge", 0.0709, 0.9792, 0.3796], ["Ge", 0.3328, 0.2859, 0.3737], ["Ge", 0.0599, 0.4625, 0.3753], ["Ge", 0.2129, 0.7131, 0.3619], ["Ge", 0.5204, 0.9928, 0.3676], ["Ge", 0.8118, 0.2974, 0.3686], ["Ge", 0.5063, 0.5046, 0.3608], ["Ge", 0.6982, 0.7154, 0.3735], ["Ge", 0.1591, 0.352, 0.3299], ["Ge", 0.3938, 0.1267, 0.3331], ["Ge", 0.1263, 0.871, 0.3258], ["Ge", 0.3719, 0.6229, 0.327], ["Ge", 0.6435, 0.3746, 0.3303], ["Ge", 0.9065, 0.12, 0.3389], ["Ge", 0.6309, 0.8624, 0.329], ["Ge", 0.8736, 0.6242, 0.3381], ["Ge", 0.0054, 0.247, 0.2954], ["Ge", 0.2567, 0.006, 0.2946], ["Ge", 0.9897, 0.7475, 0.2941], ["Ge", 0.2494, 0.4974, 0.292], ["Ge", 0.5089, 0.2527, 0.2942], ["Ge", 0.7607, 0.0056, 0.2972], ["Ge", 0.4974, 0.751, 0.2923], ["Ge", 0.7561, 0.5079, 0.2941], ["Ge", 0.125, 0.125, 0.2563], ["Ge", 0.375, 0.375, 0.2563], ["Ge", 0.125, 0.625, 0.2563], ["Ge", 0.375, 0.875, 0.2563], ["Ge", 0.625, 0.125, 0.2563], ["Ge", 0.875, 0.375, 0.2563], ["Ge", 0.625, 0.625, 0.2563], ["Ge", 0.875, 0.875, 0.2563], ["Ge", 0.0, 0.0, 0.2197], ["Ge", 0.25, 0.25, 0.2197], ["Ge", 0.0, 0.5, 0.2197], ["Ge", 0.25, 0.75, 0.2197], ["Ge", 0.5, 0.0, 0.2197], ["Ge", 0.75, 0.25, 0.2197], ["Ge", 0.5, 0.5, 0.2197], ["Ge", 0.75, 0.75, 0.2197], ["Ge", 0.125, 0.375, 0.1831], ["Ge", 0.375, 0.125, 0.1831], ["Ge", 0.125, 0.875, 0.1831], ["Ge", 0.375, 0.625, 0.1831], ["Ge", 0.625, 0.375, 0.1831], ["Ge", 0.875, 0.125, 0.1831], ["Ge", 0.625, 0.875, 0.1831], ["Ge", 0.875, 0.625, 0.1831], ["Ge", 0.0, 0.25, 0.1464], ["Ge", 0.25, 0.0, 0.1464], ["Ge", 0.0, 0.75, 0.1464], ["Ge", 0.25, 0.5, 0.1464], ["Ge", 0.5, 0.25, 0.1464], ["Ge", 0.75, 0.0, 0.1464], ["Ge", 0.5, 0.75, 0.1464], ["Ge", 0.75, 0.5, 0.1464], ["Ge", 0.125, 0.125, 0.1098], ["Ge", 0.375, 0.375, 0.1098], ["Ge", 0.125, 0.625, 0.1098], ["Ge", 0.375, 0.875, 0.1098], ["Ge", 0.625, 0.125, 0.1098], ["Ge", 0.875, 0.375, 0.1098], ["Ge", 0.625, 0.625, 0.1098], ["Ge", 0.875, 0.875, 0.1098], ["Ge", 0.0054, 0.9973, 0.0733], ["Ge", 0.2456, 0.2582, 0.0708], ["Ge", 0.0023, 0.494, 0.0696], ["Ge", 0.2554, 0.747, 0.0754], ["Ge", 0.4903, 0.006, 0.0747], ["Ge", 0.7536, 0.2536, 0.073], ["Ge", 0.5116, 0.4881, 0.0736], ["Ge", 0.7524, 0.7477, 0.0734], ["Ge", 0.1013, 0.3533, 0.0282], ["Ge", 0.3868, 0.1419, 0.0353], ["Ge", 0.1447, 0.8793, 0.0395], ["Ge", 0.3909, 0.6296, 0.0425], ["Ge", 0.6609, 0.3983, 0.0346], ["Ge", 0.8904, 0.1317, 0.038], ["Ge", 0.6156, 0.8736, 0.0434], ["Ge", 0.8743, 0.6305, 0.0321], ["Ge", 0.985, 0.1723, 0.9794], ["Ge", 0.2446, 0.0247, 0.0016], ["Ge", 0.0246, 0.7596, 0.0013], ["Ge", 0.2605, 0.4915, 0.0149], ["Ge", 0.5572, 0.238, 0.0044], ["Ge", 0.7307, 0.0175, 0.0136], ["Ge", 0.5143, 0.7499, 0.9996], ["Ge", 0.7426, 0.5964, 0.9814], ["O", 0.2874, 0.2392, 0.9685], ["O", 0.8541, 0.919, 0.4376], ["O", 0.4586, 0.9573, 0.7676], ["O", 0.5445, 0.9127, 0.6481], ["O", 0.3095, 0.9792, 0.5962], ["O", 0.7162, 0.9812, 0.6172], ["O", 0.7881, 0.0851, 0.4924], ["O", 0.2429, 0.5604, 0.9354], ["O", 0.5288, 0.1601, 0.6638], ["O", 0.0078, 0.8377, 0.3969], ["P", 0.5233, 0.4312, 0.7854], ["P", 0.347, 0.5164, 0.9107], ["O", 0.5886, 0.0568, 0.5066], ["O", 0.6672, 0.462, 0.7011], ["O", 0.6356, 0.142, 0.4523], ["O", 0.2403, 0.2457, 0.409], ["O", 0.4186, 0.4063, 0.5688], ["O", 0.9655, 0.2069, 0.5079], ["P", 0.9953, 0.0476, 0.7322], ["P", 0.4647, 0.1072, 0.5096], ["P", 0.3766, 0.3283, 0.9604], ["O", 0.5053, 0.2859, 0.9618], ["O", 0.5965, 0.0144, 0.9179], ["O", 0.0876, 0.391, 0.5108], ["O", 0.3536, 0.1918, 0.5801], ["O", 0.1114, 0.0886, 0.9903], ["O", 0.9077, 0.991, 0.6514], ["O", 0.1606, 0.046, 0.535], ["P", 0.1719, 0.4357, 0.8613], ["O", 0.4153, 0.4801, 0.7997], ["O", 0.15, 0.8596, 0.6217], ["P", 0.0324, 0.8664, 0.5993], ["P", 0.0624, 0.9846, 0.5502], ["O", 0.6848, 0.3506, 0.5637], ["O", 0.6048, 0.5444, 0.7625], ["B", 0.0656, 0.1881, 0.7814], ["O", 0.8186, 0.1716, 0.5542], ["O", 0.748, 0.4632, 0.9549], ["O", 0.3602, 0.3837, 0.9227], ["O", 0.4497, 0.591, 0.9114], ["O", 0.2354, 0.3429, 0.4654], ["O", 0.1203, 0.2654, 0.6992], ["O", 0.8993, 0.3746, 0.5423], ["O", 0.0173, 0.2285, 0.8774], ["O", 0.9575, 0.2733, 0.6566], ["O", 0.9251, 0.0619, 0.947], ["P", 0.5903, 0.9343, 0.6107], ["P", 0.6135, 0.1391, 0.6912], ["O", 0.1327, 0.6716, 0.9766], ["O", 0.039, 0.8282, 0.4641], ["P", 0.7943, 0.0473, 0.6471], ["O", 0.7965, 0.7023, 0.9504], ["O", 0.1556, 0.2337, 0.7628], ["O", 0.2117, 0.3033, 0.8544], ["O", 0.1333, 0.4402, 0.4162], ["O", 0.1333, 0.0617, 0.724], ["O", 0.2165, 0.0518, 0.6531], ["O", 0.9994, 0.8598, 0.9645], ["O", 0.5921, 0.6068, 0.386], ["O", 0.6901, 0.8151, 0.4091], ["P", 0.7434, 0.8378, 0.4464], ["P", 0.0225, 0.3114, 0.909], ["O", 0.9881, 0.107, 0.77], ["O", 0.927, 0.3666, 0.7166], ["O", 0.8691, 0.3262, 0.6027], ["P", 0.8701, 0.4024, 0.9556], ["O", 0.5706, 0.0862, 0.7259], ["O", 0.6405, 0.7934, 0.9125], ["O", 0.0631, 0.2502, 0.9413], ["O", 0.4352, 0.9265, 0.7026], ["O", 0.4383, 0.9228, 0.4006], ["O", 0.899, 0.3678, 0.9149], ["O", 0.2812, 0.301, 0.5264], ["O", 0.9399, 0.79, 0.6108], ["O", 0.0378, 0.0191, 0.4244], ["O", 0.0234, 0.0062, 0.5901], ["P", 0.121, 0.1957, 0.8488], ["P", 0.0185, 0.3056, 0.5344], ["B", 0.8434, 0.2862, 0.6383], ["O", 0.6446, 0.1192, 0.9903], ["O", 0.103, 0.4939, 0.8354], ["B", 0.7112, 0.3553, 0.6853], ["O", 0.5919, 0.627, 0.9832], ["O", 0.9049, 0.4225, 0.3805], ["O", 0.0514, 0.6589, 0.9136], ["P", 0.8056, 0.3142, 0.5683], ["O", 0.3726, 0.4381, 0.9851], ["O", 0.739, 0.2546, 0.4083], ["O", 0.5728, 0.8446, 0.5848], ["P", 0.9798, 0.2744, 0.6956], ["O", 0.2967, 0.9598, 0.9599], ["O", 0.9375, 0.0019, 0.5311], ["O", 0.8564, 0.2802, 0.9723], ["O", 0.0741, 0.8476, 0.5589], ["O", 0.5162, 0.0559, 0.5993], ["O", 0.052, 0.2235, 0.8158], ["O", 0.2867, 0.5004, 0.8741], ["O", 0.2871, 0.9188, 0.4489], ["O", 0.1746, 0.0825, 0.8548], ["O", 0.7163, 0.0459, 0.6808], ["O", 0.3218, 0.1907, 0.7201], ["O", 0.2341, 0.9838, 0.3862], ["O", 0.6114, 0.3544, 0.8009], ["P", 0.5714, 0.4895, 0.7274], ["P", 0.5304, 0.9499, 0.7364], ["O", 0.7654, 0.7315, 0.4661], ["O", 0.1065, 0.4138, 0.8987], ["P", 0.249, 0.9478, 0.634], ["P", 0.7758, 0.7547, 0.9138], ["P", 0.3353, 0.8407, 0.9461], ["O", 0.4126, 0.0251, 0.5416], ["O", 0.372, 0.7567, 0.975], ["P", 0.1523, 0.3148, 0.4327], ["O", 0.8119, 0.6903, 0.8837], ["O", 0.2765, 0.7703, 0.4004], ["P", 0.3988, 0.063, 0.5794], ["P", 0.9917, 0.8918, 0.4348], ["O", 0.483, 0.7183, 0.6771], ["O", 0.3852, 0.1209, 0.481], ["O", 0.7844, 0.1736, 0.6337], ["O", 0.8433, 0.8823, 0.9187], ["O", 0.0759, 0.2548, 0.5643], ["P", 0.3055, 0.9017, 0.4123], ["P", 0.1508, 0.6664, 0.9367], ["O", 0.9638, 0.4785, 0.9699], ["O", 0.231, 0.7803, 0.9269], ["O", 0.5658, 0.873, 0.9688], ["O", 0.7686, 0.3688, 0.6561], ["O", 0.6835, 0.2531, 0.7029], ["P", 0.8705, 0.1172, 0.5205], ["O", 0.391, 0.4271, 0.3835], ["O", 0.4868, 0.2281, 0.5314], ["O", 0.5135, 0.2403, 0.4055], ["P", 0.4546, 0.8414, 0.6723], ["O", 0.0911, 0.6163, 0.3719], ["P", 0.8924, 0.9338, 0.953], ["P", 0.1966, 0.1875, 0.7251], ["P", 0.2307, 0.4099, 0.5015], ["O", 0.0438, 0.2532, 0.4408], ["O", 0.9468, 0.9312, 0.7309], ["P", 0.6251, 0.1785, 0.4142], ["O", 0.9375, 0.1457, 0.7086], ["B", 0.6655, 0.0498, 0.4764], ["O", 0.6395, 0.0655, 0.3908], ["O", 0.4325, 0.8573, 0.9185], ["O", 0.3346, 0.8554, 0.6497], ["O", 0.6627, 0.9338, 0.4628], ["O", 0.498, 0.3856, 0.7423], ["O", 0.799, 0.9213, 0.9813], ["P", 0.5669, 0.8972, 0.9296], ["O", 0.6303, 0.87, 0.7307], ["P", 0.3886, 0.2972, 0.5522]]}, "structure_after_r2scan": {"lattice_angstrom": [[11.361, 0.0, 0.0], [0.0, 11.361, 0.0], [0.0, 0.0, 38.788]], "sites_fractional": [["Ge", 0.0982, 0.9424, 0.3831], ["Ge", 0.3873, 0.2725, 0.3875], ["Ge", 0.0697, 0.4358, 0.3726], ["Ge", 0.216, 0.6915, 0.36], ["Ge", 0.5085, 0.9846, 0.362], ["Ge", 0.8155, 0.2797, 0.3643], ["Ge", 0.5114, 0.5014, 0.3584], ["Ge", 0.6979, 0.7169, 0.3691], ["Ge", 0.1662, 0.3245, 0.3265], ["Ge", 0.3774, 0.1423, 0.3347], ["Ge", 0.1275, 0.8614, 0.3266], ["Ge", 0.3729, 0.6117, 0.3244], ["Ge", 0.6462, 0.3684, 0.3296], ["Ge", 0.9105, 0.106, 0.3353], ["Ge", 0.6318, 0.8652, 0.325], ["Ge", 0.8718, 0.6233, 0.3358], ["Ge", 0.9994, 0.2457, 0.2934], ["Ge", 0.2529, 0.0036, 0.2951], ["Ge", 0.9884, 0.7442, 0.2937], ["Ge", 0.2423, 0.4878, 0.2914], ["Ge", 0.5067, 0.2523, 0.294], ["Ge", 0.7621, 0.0077, 0.2947], ["Ge", 0.496, 0.7472, 0.2913], ["Ge", 0.7558, 0.5049, 0.2934], ["Ge", 0.125, 0.125, 0.2563], ["Ge", 0.375, 0.375, 0.2563], ["Ge", 0.125, 0.625, 0.2563], ["Ge", 0.375, 0.875, 0.2563], ["Ge", 0.625, 0.125, 0.2563], ["Ge", 0.875, 0.375, 0.2563], ["Ge", 0.625, 0.625, 0.2563], ["Ge", 0.875, 0.875, 0.2563], ["Ge", 0.0, 0.0, 0.2197], ["Ge", 0.25, 0.25, 0.2197], ["Ge", 0.0, 0.5, 0.2197], ["Ge", 0.25, 0.75, 0.2197], ["Ge", 0.5, 0.0, 0.2197], ["Ge", 0.75, 0.25, 0.2197], ["Ge", 0.5, 0.5, 0.2197], ["Ge", 0.75, 0.75, 0.2197], ["Ge", 0.125, 0.375, 0.1831], ["Ge", 0.375, 0.125, 0.1831], ["Ge", 0.125, 0.875, 0.1831], ["Ge", 0.375, 0.625, 0.1831], ["Ge", 0.625, 0.375, 0.1831], ["Ge", 0.875, 0.125, 0.1831], ["Ge", 0.625, 0.875, 0.1831], ["Ge", 0.875, 0.625, 0.1831], ["Ge", 0.0, 0.25, 0.1464], ["Ge", 0.25, 0.0, 0.1464], ["Ge", 0.0, 0.75, 0.1464], ["Ge", 0.25, 0.5, 0.1464], ["Ge", 0.5, 0.25, 0.1464], ["Ge", 0.75, 0.0, 0.1464], ["Ge", 0.5, 0.75, 0.1464], ["Ge", 0.75, 0.5, 0.1464], ["Ge", 0.125, 0.125, 0.1098], ["Ge", 0.375, 0.375, 0.1098], ["Ge", 0.125, 0.625, 0.1098], ["Ge", 0.375, 0.875, 0.1098], ["Ge", 0.625, 0.125, 0.1098], ["Ge", 0.875, 0.375, 0.1098], ["Ge", 0.625, 0.625, 0.1098], ["Ge", 0.875, 0.875, 0.1098], ["Ge", 0.0059, 0.9961, 0.0731], ["Ge", 0.2448, 0.2583, 0.0707], ["Ge", 0.998, 0.495, 0.069], ["Ge", 0.2549, 0.7467, 0.075], ["Ge", 0.4886, 0.0064, 0.0748], ["Ge", 0.7513, 0.2555, 0.0727], ["Ge", 0.5093, 0.4893, 0.0733], ["Ge", 0.7508, 0.7488, 0.0733], ["Ge", 0.0929, 0.3498, 0.0276], ["Ge", 0.384, 0.1412, 0.0349], ["Ge", 0.1452, 0.8794, 0.038], ["Ge", 0.387, 0.6283, 0.0405], ["Ge", 0.6584, 0.4008, 0.0334], ["Ge", 0.8824, 0.1261, 0.0384], ["Ge", 0.6099, 0.8712, 0.043], ["Ge", 0.8688, 0.6321, 0.0304], ["Ge", 0.9772, 0.1738, 0.9816], ["Ge", 0.24, 0.0291, 0.0006], ["Ge", 0.0209, 0.7615, 0.0004], ["Ge", 0.2569, 0.482, 0.0164], ["Ge", 0.5535, 0.238, 0.0042], ["Ge", 0.7228, 0.0151, 0.0133], ["Ge", 0.5079, 0.7502, 0.9993], ["Ge", 0.7375, 0.5996, 0.9798], ["O", 0.2806, 0.2332, 0.9658], ["O", 0.8471, 0.9304, 0.4285], ["O", 0.3761, 0.977, 0.7572], ["O", 0.5221, 0.8667, 0.6484], ["O", 0.2856, 0.9129, 0.5876], ["O", 0.685, 0.9466, 0.6162], ["O", 0.785, 0.0645, 0.4891], ["O", 0.2433, 0.5637, 0.9345], ["O", 0.4898, 0.1444, 0.65], ["O", 0.0378, 0.8293, 0.4121], ["P", 0.4677, 0.4247, 0.7818], ["P", 0.3417, 0.5138, 0.9093], ["O", 0.5853, 0.034, 0.5052], ["O", 0.6325, 0.4598, 0.6897], ["O", 0.6349, 0.1248, 0.4514], ["O", 0.2694, 0.2478, 0.4166], ["O", 0.3972, 0.3471, 0.5769], ["O", 0.9551, 0.1886, 0.5079], ["P", 0.988, 0.0411, 0.7291], ["P", 0.4587, 0.0773, 0.5084], ["P", 0.3707, 0.3235, 0.9598], ["O", 0.4998, 0.283, 0.9611], ["O", 0.5898, 0.0161, 0.9175], ["O", 0.0833, 0.3687, 0.5116], ["O", 0.322, 0.132, 0.5768], ["O", 0.1028, 0.0832, 0.9892], ["O", 0.867, 0.9746, 0.6528], ["O", 0.1343, 0.015, 0.5364], ["P", 0.1563, 0.4341, 0.862], ["O", 0.3671, 0.4924, 0.7931], ["O", 0.1274, 0.7998, 0.6155], ["P", 0.0036, 0.8269, 0.5974], ["P", 0.033, 0.9589, 0.5515], ["O", 0.6727, 0.3675, 0.5565], ["O", 0.6435, 0.5824, 0.7474], ["B", 0.051, 0.1778, 0.7807], ["O", 0.7814, 0.1732, 0.547], ["O", 0.7412, 0.4645, 0.9539], ["O", 0.3552, 0.3828, 0.9223], ["O", 0.4457, 0.5856, 0.906], ["O", 0.2448, 0.3739, 0.4685], ["O", 0.0533, 0.2896, 0.7005], ["O", 0.8915, 0.3633, 0.5399], ["O", 0.0014, 0.231, 0.8761], ["O", 0.9093, 0.2443, 0.654], ["O", 0.9126, 0.0637, 0.9493], ["P", 0.5652, 0.8849, 0.6105], ["P", 0.5589, 0.1302, 0.6813], ["O", 0.1253, 0.6709, 0.975], ["O", 0.0141, 0.9215, 0.4734], ["P", 0.7552, 0.0273, 0.6442], ["O", 0.7958, 0.6979, 0.9469], ["O", 0.1243, 0.2442, 0.7606], ["O", 0.1937, 0.3022, 0.8518], ["O", 0.1372, 0.4261, 0.4148], ["O", 0.1153, 0.0858, 0.7164], ["O", 0.2023, 0.9939, 0.6446], ["O", 0.992, 0.8596, 0.9635], ["O", 0.5967, 0.6069, 0.3818], ["O", 0.6876, 0.8097, 0.4059], ["P", 0.7513, 0.8354, 0.4411], ["P", 0.0111, 0.3077, 0.9094], ["O", 0.9851, 0.0881, 0.7681], ["O", 0.8333, 0.3434, 0.7083], ["O", 0.8417, 0.3032, 0.5981], ["P", 0.8614, 0.4016, 0.956], ["O", 0.4986, 0.0832, 0.714], ["O", 0.6334, 0.7953, 0.9128], ["O", 0.0527, 0.2439, 0.9407], ["O", 0.3798, 0.9003, 0.6952], ["O", 0.4452, 0.8741, 0.389], ["O", 0.8898, 0.3667, 0.915], ["O", 0.2722, 0.2682, 0.5263], ["O", 0.907, 0.76, 0.6111], ["O", 0.026, 0.0375, 0.4139], ["O", 0.0075, 0.9689, 0.5928], ["P", 0.1058, 0.1916, 0.8493], ["P", 0.008, 0.2875, 0.5346], ["B", 0.8028, 0.2604, 0.6318], ["O", 0.6383, 0.1174, 0.9897], ["O", 0.0836, 0.4951, 0.8375], ["B", 0.6711, 0.3416, 0.678], ["O", 0.5871, 0.6324, 0.9801], ["O", 0.9122, 0.4022, 0.3753], ["O", 0.0514, 0.6541, 0.9112], ["P", 0.7846, 0.3121, 0.5627], ["O", 0.3651, 0.4308, 0.9852], ["O", 0.7423, 0.2369, 0.406], ["O", 0.5575, 0.7881, 0.5866], ["P", 0.9176, 0.2603, 0.6933], ["O", 0.29, 0.9645, 0.9586], ["O", 0.9058, 0.9949, 0.5373], ["O", 0.846, 0.2808, 0.9728], ["O", 0.0287, 0.8179, 0.5558], ["O", 0.4852, 0.9977, 0.5966], ["O", 0.0381, 0.207, 0.8151], ["O", 0.2754, 0.4933, 0.8732], ["O", 0.3498, 0.8693, 0.449], ["O", 0.1616, 0.081, 0.8571], ["O", 0.6701, 0.0421, 0.6764], ["O", 0.2729, 0.2499, 0.7112], ["O", 0.2498, 0.9608, 0.3954], ["O", 0.5597, 0.3534, 0.7972], ["P", 0.5859, 0.5024, 0.7238], ["P", 0.4608, 0.9506, 0.7301], ["O", 0.7992, 0.7343, 0.4591], ["O", 0.1004, 0.4068, 0.8997], ["P", 0.2298, 0.8865, 0.6266], ["P", 0.7697, 0.7598, 0.912], ["P", 0.328, 0.8442, 0.9457], ["O", 0.4021, 0.9802, 0.5362], ["O", 0.3629, 0.7604, 0.9746], ["P", 0.1709, 0.3153, 0.4368], ["O", 0.8028, 0.7047, 0.88], ["O", 0.2743, 0.7396, 0.4008], ["P", 0.3732, 0.006, 0.5743], ["P", 0.9849, 0.9278, 0.437], ["O", 0.4536, 0.6841, 0.6825], ["O", 0.385, 0.1008, 0.4789], ["O", 0.7488, 0.1456, 0.625], ["O", 0.8355, 0.8873, 0.9186], ["O", 0.0586, 0.235, 0.5652], ["P", 0.3299, 0.8616, 0.4122], ["P", 0.147, 0.6674, 0.9355], ["O", 0.957, 0.4762, 0.9698], ["O", 0.2237, 0.7837, 0.9261], ["O", 0.5563, 0.8762, 0.9686], ["O", 0.7224, 0.3424, 0.6472], ["O", 0.6165, 0.2498, 0.695], ["P", 0.8535, 0.1061, 0.5194], ["O", 0.4043, 0.4265, 0.3847], ["O", 0.4733, 0.1876, 0.5346], ["O", 0.5217, 0.2453, 0.4115], ["P", 0.4225, 0.8017, 0.6711], ["O", 0.0926, 0.5926, 0.366], ["P", 0.884, 0.9344, 0.9536], ["P", 0.1545, 0.2197, 0.7208], ["P", 0.2279, 0.3971, 0.5089], ["O", 0.0728, 0.2433, 0.4482], ["O", 0.963, 0.9182, 0.7254], ["P", 0.6306, 0.1655, 0.4141], ["O", 0.9031, 0.1322, 0.7101], ["B", 0.664, 0.0304, 0.4752], ["O", 0.6206, 0.0617, 0.3886], ["O", 0.4256, 0.8588, 0.9179], ["O", 0.3173, 0.7952, 0.6422], ["O", 0.6628, 0.9159, 0.4607], ["O", 0.4845, 0.424, 0.7389], ["O", 0.7909, 0.9148, 0.9816], ["P", 0.5596, 0.8995, 0.9295], ["O", 0.5658, 0.8759, 0.7301], ["P", 0.3681, 0.2491, 0.5551]]}, "definitions": "The barrier for holes is the channel's valence edge less the insulator's, and that for electrons is the insulator's conduction edge less the channel's. By our own rule, the glass's valence edge passes over one filled level for every 20 anions, which in oxides usually puts it 0.2 to 0.7 eV under the highest, and with nitrogen can put it further. Its conduction edge passes over up to as many empty levels that are spread over fewer than ten atoms.", "run_times": ["r²SCAN and HSE06 on the channel's crystal in our DFT code (8 atoms): 44 s on 16 vCPUs (Intel Xeon).", "melt, quench and vibrations of the glass with PET-MAD, 6 runs (109 atoms): 2,769 to 3,545 s each on 4 vCPUs (AMD EPYC).", "r²SCAN relaxation of the glass in our DFT code, 5 runs (109 atoms): 585 to 1,845 s each on 16 vCPUs (AMD EPYC, Intel Xeon).", "levels of the glass in our DFT code, once with HSE06 and twice with dielectric-dependent PBE0, 5 runs (109 atoms): 256 to 562 s each on 16 vCPUs (AMD EPYC, Intel Xeon).", "r²SCAN relaxation of the glass in our DFT code, with no result: 3,229 s on 16 vCPUs (Intel Xeon).", "melt and quench of the insulator on the channel with PET-MAD, 10 runs (240 atoms): 537 to 1,461 s each on 16 vCPUs (AMD EPYC, Intel Xeon).", "r²SCAN relaxation of the stack in our DFT code, 10 runs (240 atoms): 346 to 1,359 s each on 16 vCPUs (AMD EPYC, Intel Xeon)."]}